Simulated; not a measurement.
{"formula": "Ti5SnSb2", "space_group": "I4/mcm", "property": "Bader charges", "method": {"name": "r²SCAN, with Bader's analysis of the density", "program": "our DFT code", "known_error": "In our tests on over 100 crystals, our DFT code's and VASP's mean charges of an element differed by 0.01 e in the median, and by about 0.3 e at most, in perchlorates, where our DFT code's match a calculation with all the electrons."}, "notes": ["Sites are numbered by element in the order of the structure's list, and are given only where an element's atoms differ by 0.05 e or more.", "A Bader charge is not an oxidation state: in a salt it's usually smaller, and in an alloy it also counts how the atoms share the space.", "Our own script averages the atoms' charges, and gives any maximum of the density on a bond between two like atoms of a non-metal or metalloid to those atoms.", "Electrons between the atoms, as in an electride, count as an atom's unless the density has a maximum there.", "The values leave out spin–orbit coupling."], "caution": "The crystal's structure or ground state is in some doubt; see the notes after the results.", "structure": {"cell": {"a": 10.507, "c": 5.411}, "sites": [["Ti", "4b", 0, 0.5, 0.25], ["Ti", "16k", 0.0777, 0.2289, 0], ["Sn", "4a", 0, 0, 0.25], ["Sb", "8h", 0.1635, 0.6635, 0]], "relaxed_in": "r²SCAN", "starting_structure": "a calculated one, made by putting other elements into a structure from the Materials Project or the Crystallography Open Database and relaxing it with the learned potential PET-OMat"}, "values": {"mean_charges_e": {"Ti": 0.95, "Sn": -1.34, "Sb": -1.71}, "charges_of_unlike_sites_e": {"Ti1": 0.87, "Ti2": 0.97}, "mean_basin_volumes_Å3": {"Ti": 13.0, "Sn": 26.0, "Sb": 29.1}}, "ground_state": {"method": "r²SCAN", "program": "our DFT code", "energy_above_hull_meV_per_atom": 0, "magnetic_order": "ferromagnetic", "kind_of_order_is_decided_in_this_method": false}, "notes_on_the_results": {"notes": ["The remaining notes are on the crystal's structure and ground state.", "The magnetic order is undecided, since the lowest states are too close to rank with confidence. DFT often gives a metal weak moments that the real one lacks, so this one's may not be real."]}, "run_times": {"this_property": ["Our DFT code, r²SCAN single point with Bader charges (16 atoms, 320 k-points, spin-polarised): 57 s on 16 vCPUs (AMD EPYC)."]}}